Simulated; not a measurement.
{"material": "amorphous Ga₂₉In₂₉Si₂₉Zn₁₃ oxide", "nominal_atomic_percent": {"Ga": 11.24, "In": 11.24, "O": 61.24, "Si": 11.24, "Zn": 5.04}, "how_its_cells_were_made": "The learned potential PET-MAD-S 1.6 cooled 6 melts of about 98 atoms (starting temperature 3600 to 4300 K) at 79 to 94 K/ps, with its pressure corrected to DFT's, to 45% of their starting temperature, and then to 300 K in a few ps. VASP, in r²SCAN+rVV10 without spin, then relaxed each glass's atoms and volume at 0 K. Springs kept the hot anions from pairing. So fast a quench leaves more disorder than a real glass has, and the composition may really crystallise or unmix.", "cell": "Number 5 of 6. One cell's values scatter about the glass's.", "atoms_in_the_cell": {"Ga": 11, "In": 11, "O": 60, "Si": 11, "Zn": 5}, "structure": {"method": "A learned potential's quench, last relaxed in r²SCAN+rVV10 by our DFT code.", "cubic_cell_side_angstrom": 10.828, "positions_angstrom": {"Ga": [[9.79, 0.69, 5.21], [1.8, 6.49, 8.64], [0.64, 2.8, 3.43], [2.52, 3.72, 9.95], [6.46, 9.79, 7.35], [7.26, 5.77, 2.91], [9.33, 3.56, 8.3], [6.61, 0.83, 4.39], [1.16, 4.34, 6.27], [7.56, 9.52, 10.38], [3.68, 2.48, 4.92]], "In": [[4.73, 8.75, 4.88], [4.84, 7.86, 9.85], [10.51, 4.86, 0.61], [1.1, 1.48, 7.71], [0.9, 8.76, 5.37], [8.08, 8.66, 4.41], [0.14, 10.37, 2.38], [9.32, 4.37, 4.65], [5.42, 0.26, 1.75], [4.22, 4.94, 1.36], [6.45, 3.72, 6.01]], "O": [[2.95, 5.39, 3.14], [0.19, 3.26, 7.41], [8.37, 3.85, 6.75], [7.33, 0.3, 0.44], [9.67, 8.11, 5.74], [7.0, 1.4, 2.66], [0.77, 7.55, 3.62], [8.18, 10.77, 4.77], [1.15, 9.58, 0.85], [9.33, 1.84, 8.96], [1.79, 3.36, 4.82], [0.9, 7.44, 7.05], [5.31, 4.44, 7.59], [3.27, 9.26, 10.26], [8.26, 2.76, 0.81], [9.57, 0.88, 1.96], [6.25, 9.24, 9.08], [7.65, 5.23, 1.18], [5.18, 6.77, 0.86], [5.66, 3.43, 1.28], [6.21, 6.28, 9.22], [10.53, 5.53, 5.92], [7.56, 0.41, 7.45], [10.05, 2.38, 4.59], [4.35, 4.2, 5.18], [2.54, 7.14, 0.75], [1.0, 7.91, 9.64], [2.31, 5.05, 7.44], [3.86, 2.08, 3.14], [4.17, 4.62, 9.95], [7.36, 4.44, 4.24], [5.49, 10.35, 3.75], [1.42, 1.5, 2.36], [10.56, 6.77, 1.33], [6.74, 3.83, 9.79], [10.19, 0.37, 7.01], [9.35, 6.89, 8.11], [2.21, 10.53, 7.95], [0.33, 10.55, 4.45], [6.75, 7.68, 2.98], [8.41, 7.95, 10.68], [9.31, 4.71, 9.75], [9.03, 6.4, 3.58], [6.59, 8.6, 5.91], [2.27, 2.01, 9.36], [5.61, 1.95, 5.39], [9.5, 8.81, 2.8], [4.12, 8.19, 2.91], [2.83, 9.5, 5.52], [4.76, 10.31, 6.88], [1.29, 5.05, 9.95], [10.57, 4.15, 2.61], [4.16, 6.72, 5.28], [2.69, 3.4, 1.03], [2.88, 1.34, 6.17], [5.39, 5.55, 3.13], [3.54, 7.11, 8.44], [3.65, 0.88, 0.87], [9.11, 10.05, 9.22], [5.76, 9.17, 0.98]], "Si": [[5.6, 4.78, 9.14], [5.44, 7.93, 1.99], [8.98, 0.47, 8.2], [7.05, 3.81, 0.6], [10.19, 6.94, 6.77], [4.19, 5.49, 4.19], [3.21, 10.63, 6.67], [8.14, 1.3, 1.47], [1.96, 8.45, 0.04], [2.91, 1.98, 1.84], [10.17, 7.3, 2.77]], "Zn": [[9.97, 8.27, 9.55], [2.37, 7.18, 2.62], [8.1, 6.28, 9.73], [4.04, 5.88, 7.04], [2.91, 0.26, 9.92]]}}, "density": {"method": "The volume that VASP's r²SCAN+rVV10 gave after the learned potential's quench.", "known_error": "It was 4% from the measured density (root mean square) in 45 oxide glasses and dense films.", "g_per_cm3": 4.74}, "thermal_conductivity": {"method": "Calculated by the harmonic theory of Allen and Feldman, in r²SCAN+rVV10 without spin, by our plane-wave PAW DFT code. That relaxed the cell's atoms again at its volume, to 0.003 eV/Å, and found its force constants by perturbation theory, at 500 eV and Γ. They were interpolated to 4×4×4 wavevectors, with the long-ranged forces of the Born charges. A mode's diffusivity sums its couplings to the others by the heat flux, and we gave that sum's delta function a Gaussian's standard deviation of 1.2 meV, which is four spacings of the lower half of the modes. The modes have Bose–Einstein statistics, and the structure is frozen at every temperature. Anharmonicity, the long free paths of sound waves, any electrons' heat and a film's interfaces are left out.", "known_error": "It usually reads low, and it failed its check on films. For about 55 bulk oxide glasses at room temperature, it gave a median 0.8 of the measured value, and 0.65 to 1.1 for eight in ten. About a quarter of those were measured as diffusivities, which we multiplied by our own heat capacities. For 19 oxide and nitride films the median was 0.8 too, but that range was 0.5 to 1.6, and it predicted the changes between one laboratory's films no better than assuming none. In–Zn and In–Ga–Zn oxides read 0.45 to 0.75, and no oxide of Hf or Zr could be checked. Other temperatures are nearly unchecked, and the cold values can be much lower still, as Si₃N₄'s was at 100 K.", "at_300_k_w_per_m_k": 0.65, "along_x_y_and_z_at_300_k_w_per_m_k": [0.68, 0.637, 0.633], "by_temperature_w_per_m_k": {"100 K": 0.393, "150 K": 0.502, "200 K": 0.57, "250 K": 0.617, "300 K": 0.65, "400 K": 0.693, "500 K": 0.718, "600 K": 0.734}}, "dielectric_response": {"method": "Perturbation theory in r²SCAN+rVV10 by our DFT code, on a shifted 2×2×2 mesh, with the ions' part from the harmonic modes at Γ. One soft mode can dominate that part in a cell.", "known_error": "These weren't themselves checked against measurements. In 356 oxide cells both constants were a median 2% above those of a method in VASP, whose static constant erred by about 25% against measured oxides. That one was 1.6 to 1.8 times too high for five of nine films with much La or Zr, and only 0.4 to 0.6 of the four highest measured constants, those of Nb₂O₅, SrTa₂O₆, LaLuO₃ and a bismuth borate.", "electronic_dielectric_constant": 3.27, "static_dielectric_constant": 10.1, "mean_born_charges_e": {"Ga": 2.91, "In": 3.21, "O": -1.87, "Si": 3.14, "Zn": 2.12}}, "run_times": ["r²SCAN+rVV10 relaxation, perturbation theory with a field and Allen–Feldman sums in our DFT code (98 atoms): 487 s on 16 vCPUs (AMD EPYC)."]}